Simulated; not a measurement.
{"series": "Splitting the dimer of M(iPr-fmd), in the gas", "what_changes": "the central atom, M", "about": "These values are gathered from the members' own records, and the series may have further members that aren't given here. A pair of members is compared in the methods that have both. The methods disagree on it if two put it in opposite orders, each by more than any stated margin, and it's otherwise too close to tell if one is within that margin. Signs are counted likewise. A percentage is null where the mean size is within the margin. Agreement between methods doesn't show that they're right.", "quantities": [{"quantity": "the reaction's enthalpy at 298 K, in kJ/mol", "methods_and_checks": ["Single points, in Gaussian bases, on PBE0-D3(BJ) structures, with shared vibrational and spin–orbit terms. CCSD(T) is in a triple-zeta basis, with MP2's correction to quadruple zeta. A member may never have been made. The check that follows covers only the members that are marked as within it. On 20 measured enthalpies of splitting dimers (halides of Li, Na, K, Al, Ga, In, Sn and Fe, and Al2Me6), ωB97M-V is off by a mean of 5 kJ/mol (3.1%), and passes the marks that were set beforehand."], "members": [{"member": "Cu(iPr-fmd)", "note": "The dimer is bridged by 2 iPr-fmd. Without the double hybrid the functionals' values of the reaction energy still span 66 kJ/mol, and no CCSD(T) decides between them.", "ωB97M-V": 440.9, "PBE0-D3(BJ)": 458.4, "r²SCAN-D4": 506.4, "ωB97M(2)": 492.0}, {"member": "Ag(iPr-fmd)", "note": "The dimer is bridged by 2 iPr-fmd.", "ωB97M-V": 337.1, "PBE0-D3(BJ)": 355.1, "r²SCAN-D4": 380.4, "ωB97M(2)": 366.5}, {"member": "Au(iPr-fmd)", "note": "The dimer is bridged by 2 iPr-fmd.", "ωB97M-V": 512.8, "PBE0-D3(BJ)": 520.2, "r²SCAN-D4": 526.5, "ωB97M(2)": 548.8}], "agreement": {"margin": 4.0, "all methods": {"on_each_member's_sign": {"agree": 3, "disagree": 0}, "on_each_pair's_order": {"agree": 3, "disagree": 0}}, "PBE0-D3(BJ) against ωB97M-V": {"on_each_member's_sign": {"agree": 3, "disagree": 0}, "on_each_pair's_order": {"agree": 3, "disagree": 0}, "mean_difference": 14.3, "mean_absolute_difference_as_percent_of_the_mean_size": 3.3, "mean_absolute_difference_in_changes_between_members_as_percent_of_their_mean_size": 6.0}, "r²SCAN-D4 against ωB97M-V": {"on_each_member's_sign": {"agree": 3, "disagree": 0}, "on_each_pair's_order": {"agree": 3, "disagree": 0}, "mean_difference": 40.8, "mean_absolute_difference_as_percent_of_the_mean_size": 9.5, "mean_absolute_difference_in_changes_between_members_as_percent_of_their_mean_size": 29.5}, "ωB97M(2) against ωB97M-V": {"on_each_member's_sign": {"agree": 3, "disagree": 0}, "on_each_pair's_order": {"agree": 3, "disagree": 0}, "mean_difference": 38.8, "mean_absolute_difference_as_percent_of_the_mean_size": 9.0, "mean_absolute_difference_in_changes_between_members_as_percent_of_their_mean_size": 12.4}}}]}